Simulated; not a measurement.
{"formula": "Ba3Dy2P4S16", "space_group": "Pbcn", "property": "the gap and the moments in HISS, a hybrid with two range separations", "method": {"name": "a middle-range hybrid, starting from the crystal as relaxed in r²SCAN", "program": "dft", "run_in": "HISS", "in_general": "HISS has exact exchange only at middle range (Lucero et al., 2012). Spin–orbit coupling and zero-point motion are left out. Allowing for those, in our tests it usually beat HSE06 in main-group semiconductors above 1.5 eV (tetrahedral ones mostly within 0.3), copper and silver halides, and wide-gap ionic crystals, though there it stays too narrow. Narrower gaps were too wide, and transition-metal oxides' by up to 3 eV. The DFT code gives the levels and the moments, and our own scripts find the band edges among them.", "caveats": ["The 4f electrons of Dy are held in the core, so these bands lack their levels, some of which may really lie inside a gap.", "The authors of HISS fitted its three parameters partly to the band gaps of a small set of solids, and this crystal may have been among them.", "Our PAW files hold the 4f electrons of Dy in the core, as those of a trivalent ion, so its 4f moments and levels are left out unless a method treats that shell by name."]}, "notes": ["The DFT code calculated the crystal as relaxed in r²SCAN, with no atom moved, in HISS, which has exact exchange only at middle range, on PBE: at most 36%, where two electrons are 0.8 Å apart, and none where they meet or are far apart.", "The 4f electrons of Dy are held in the core, so these bands lack their levels, some of which may really lie inside a gap."], "structure": {"cell": {"a": 19.276, "b": 10.348, "c": 12.7}, "sites": [["Ba", "4c", 0, 0.117, 0.25], ["Ba", "8d", 0.2271, 0.2106, 0.6083], ["Dy", "8d", 0.0733, 0.372, 0.8875], ["P", "8d", 0.1025, 0.4954, 0.1399], ["P", "8d", 0.131, 0.0632, 0.9515], ["S", "8d", 0.0166, 0.388, 0.0992], ["S", "8d", 0.0322, 0.1201, 0.9149], ["S", "8d", 0.0685, 0.3206, 0.6696], ["S", "8d", 0.1469, 0.07, 0.1121], ["S", "8d", 0.15, 0.1145, 0.3941], ["S", "8d", 0.1517, 0.4341, 0.2694], ["S", "8d", 0.1673, 0.4949, 0.5144], ["S", "8d", 0.1915, 0.2087, 0.8861]], "relaxed_in": "r²SCAN", "starting_structure": "a measured one from the Crystallography Open Database"}, "values": {"band_gap_by_HISS_in_eV": 3.85, "excess_of_the_least_direct_gap_over_the_band_gap_by_HISS_in_eV": 0.02}, "notes_on_the_results": {"notes": ["Band gap (HISS): 3.85 eV, indirect, from Γ to a point near k = (0.03, 0.27, 0.27). At their nearest, the two edges' k-points lie 0.21 Å⁻¹ apart. The least direct gap is 3.87 eV, at a point near k = (0, 0, 0.17). r²SCAN's own gap is 2.74 eV, and its least direct gap is 2.75 eV. Here k is in the reciprocal axes of the conventional cell."]}, "run_times": {"this_calculation": ["HISS single point with band energies (100 atoms, 2 k-points, bands at 2 k-points): 2.1 h on 32 vCPUs (Intel Xeon)."]}}